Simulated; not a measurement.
{"formula": "NiMn5Cl12", "space_group": "C2/m", "property": "magnetic ordering temperature, exchange couplings and magnons", "method": {"name": "r²SCAN+U+rVV10 (U = 2.4 eV on Ni and 1.7 eV on Mn) fit to collinear orders' energies, with a classical Monte Carlo", "program": "The DFT code and UppASD 6.0.2", "known_error": "On oxides and fluorides with a U it was mostly too low, and came within a quarter of the measured ordering temperature for 7 of 9 in our first test but only 1 of 11 in a second, where it gave 0.1 to 2 times the measured one, and it was far too high for a ferromagnetic iodide."}, "notes": ["These values belong to the calculated collinear order, which may well not be the real one, and another order would have others.", "The couplings are from the energies of collinear orders, with the relaxed crystal held. 51 runs were made, in cells of up to 36 atoms. The k-meshes have 16 to 30 points.", "The model leaves out anisotropy, which can hold a collinear order against a small gain.", "The Curie–Weiss temperature is much rougher than an ordering temperature, and can have the wrong sign where couplings compete.", "A coupling's neighbours are the number of such pairs that an atom of its first site has, on average.", "With a U the couplings and magnons may still be too strong. Classical spins order too low, which can hide that in the temperature.", "An element's sites are numbered as they come in the structure.", "The remaining notes are on the crystal's structure and ground state.", "In our tests on five chlorides and bromides, the gap in r²SCAN with a U was up to 1.5 eV too narrow.", "r²SCAN+U+rVV10 can choose the wrong magnetic order, or give one to a crystal that really has none."], "caution": "Some of these results are doubtful; see the notes after them.", "values": {"curie_temperature_K": null, "mean_field_temperature_K": null, "curie_weiss_temperature_K": -0.69, "model_keeps_the_order": false, "magnon_bandwidth_meV": null, "mean_spins_with_what_they_induce_μB": {"Ni": 2.0, "Mn1": 5.0, "Mn2": 5.0, "Mn3": 5.0}, "chief_couplings": [{"pair": "Ni–Mn2", "distance_Å": 3.65, "neighbours": 2, "spins": "half opposed", "J_meV": 0.31}, {"pair": "Ni–Mn2", "distance_Å": 3.65, "neighbours": 4, "spins": "half opposed", "J_meV": 0.3}, {"pair": "Ni–Mn2", "distance_Å": 7.3, "neighbours": 4, "spins": "half opposed", "J_meV": -0.34}, {"pair": "Mn1–Mn3", "distance_Å": 3.65, "neighbours": 4, "spins": "parallel", "J_meV": 0.33}, {"pair": "Mn1–Mn3", "distance_Å": 3.65, "neighbours": 2, "spins": "parallel", "J_meV": 0.31}, {"pair": "Mn1–Mn3", "distance_Å": 7.3, "neighbours": 4, "spins": "parallel", "J_meV": -0.29}, {"pair": "Mn3–Mn3", "distance_Å": 3.65, "neighbours": 1, "spins": "parallel", "J_meV": 0.27}, {"pair": "Mn3–Mn3", "distance_Å": 3.65, "neighbours": 2, "spins": "parallel", "J_meV": 0.25}, {"pair": "Mn3–Mn3", "distance_Å": 7.3, "neighbours": 2, "spins": "parallel", "J_meV": -0.24}, {"pair": "Ni–Mn3", "distance_Å": 6.18, "neighbours": 4, "spins": "opposed", "J_meV": -0.1}, {"pair": "Mn1–Mn2", "distance_Å": 6.18, "neighbours": 4, "spins": "half opposed", "J_meV": -0.06}, {"pair": "Mn2–Mn3", "distance_Å": 6.18, "neighbours": 2, "spins": "half opposed", "J_meV": -0.1}, {"pair": "Mn2–Mn2", "distance_Å": 7.3, "neighbours": 2, "spins": "opposed", "J_meV": -0.46}]}, "structure": {"cell": {"a": 6.323, "b": 10.953, "c": 11.805, "beta": 79.72}, "sites": [["Ni", "2a", 0, 0, 0], ["Mn", "2d", 0, 0.5, 0.5], ["Mn", "4g", 0, 0.3333, 0], ["Mn", "4h", 0, 0.1667, 0.5], ["Cl", "4i", 0.2075, 0, 0.3788], ["Cl", "4i", 0.3579, 0, 0.8832], ["Cl", "8j", 0.1206, 0.1595, 0.1168], ["Cl", "8j", 0.2069, 0.3331, 0.3786]], "relaxed_in": "r²SCAN+U+rVV10 (U = 2.4 eV on Ni and 1.7 eV on Mn)", "starting_structure": "a guess, made by putting other elements into another crystal's structure, and relaxing or resizing it with learned potentials"}, "ground_state": {"method": "r²SCAN+U+rVV10", "program": "dft", "energy_above_hull_meV_per_atom": 5, "magnetic_order": "ferrimagnetic", "kind_of_order_is_decided_in_this_method": false}, "notes_on_the_results": {"notes": ["They are fitted to E = −Σ J e·e over pairs of unit vectors, so a positive J favours parallel spins. There are 30 couplings, out to 7.3 Å, which take in those of longer bonds. Of the couplings, 17 are too small to tell from none, and taken as none. The fit has no separate term for 4 bonds within that reach, the shortest at 7.30 Å, so their couplings are either missing or taken in by others. The fit misses the energies by 0.09 meV per spin, where those energies span 1.5 meV per spin. So large a misfit could hide weak couplings that matter, so the results are rough.", "All of one atom's couplings add up to: Ni +0.38, Mn1 +0.78, Mn2 +0.92, Mn3 +0.86 meV. In such a sum each counts as positive where it favours this order. In the model, parallel spins lie 0.46 meV per spin above this order, with the structure held.", "Cooled in UppASD, the model ends in a spiral or canted state, 0.73 meV per spin below this order. That gain is 64.8% of the cooled state's energy. In that state the Ni–Mn2 pairs at 3.65 Å that are opposed in this order have a mean cosine of +0.45, and the Mn1–Mn3 pairs at 7.30 Å that are parallel in this order have a mean cosine of −0.94.", "In a classical Monte Carlo (UppASD) the cooled state orders at 6.2 K, against 8.5 K in mean field. Since that state isn't the collinear order that was calculated, neither of its temperatures is given as a value. In one direction its order has next to no stiffness, since its layers or chains are hardly coupled or since couplings cancel, and a lone layer or chain of such spins never quite orders. So the Monte Carlo's figure is only an estimate: the temperature at which the order spreads across the finite sample that was simulated, or across one of its layers. Whether and where the real crystal orders would depend on its anisotropy and on quantum fluctuations, which are left out. In a ferrimagnet the Curie–Weiss temperature describes only the susceptibility far above the transition, and says little about the transition itself.", "With the same couplings, quantum spins that all had one S would have mean-field and Curie–Weiss temperatures (S + 1)/S times as large as these classical ones. But the model's moments differ in size, and if the real spins do too, no such factor holds.", "The remaining notes are on the crystal's structure and ground state.", "The magnetic order is undecided, since the lowest states are too close to rank with confidence.", "The gap depends on the order: in r²SCAN+U+rVV10 and on the same k-points, another state, with opposed spins and no net moment, has a gap that is 0.13 eV wider."]}, "run_times": {"this_property": ["r²SCAN+U+rVV10 single point, 51 runs (spin-polarised): from 9 s (18 atoms, 30 k-points) to 48 s (36 atoms, 16 k-points) on 16 vCPUs (Intel Xeon), summing to 22 min.", "UppASD, classical Heisenberg Monte Carlo temperature scan with the model's ground state (6 spins and 39 couplings per cell, supercells of some thousands of spins): 40 s on 16 vCPUs (AMD EPYC).", "Together these used 5.9 vCPU-hours."]}}